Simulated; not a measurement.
{"formula": "CsC2AsH6Se2", "space_group": "C2/c", "property": "refractive index and optical absorption", "method": {"name": "r²SCAN by independent particles, moved to HSE06's gap, without excitons, local fields, phonons or spin–orbit coupling", "program": "dft", "known_error": "In our tests on 54 crystals with direct gaps over 1.2 eV, it missed the refractive index measured below the gap by 3% on average, while Abbe numbers were about a quarter too high, and absorption near the edge was often only half the measured."}, "notes": ["Local fields, which are strong in a molecule or a molecular ion, would lower the index most along its bonds, and can halve the birefringence.", "The onsets share the error of HSE06's gap. In our tests on 150 semiconductors to which it gave 1 to 4 eV, HSE06 missed the measured gap by 0.3 eV on average, and was up to about 1 eV too narrow in ionic ones.", "The remaining notes are on the crystal's structure and ground state.", "The gap in r²SCAN is typically 20 to 30% too narrow, by our tests."], "structure": {"cell": {"a": 9.955, "b": 10.143, "c": 9.826, "beta": 116.33}, "sites": [["Cs", "4e", 0, 0.1084, 0.25], ["C", "8f", 0.1338, 0.4451, 0.9064], ["As", "4e", 0, 0.6729, 0.25], ["H", "8f", 0.0676, 0.4812, 0.4304], ["H", "8f", 0.1996, 0.3876, 1.0081], ["H", "8f", 0.2058, 0.4925, 0.8636], ["Se", "8f", 0.137, 0.2102, 0.6574]], "relaxed_in": "r²SCAN", "starting_structure": "a measured one from the Crystallography Open Database"}, "values": {"refractive_index_at_long_wavelengths": 1.84, "electronic_permittivity": 3.39, "refractive_index_at_589_nm": 1.9, "refractive_index_at_589_nm_by_polarisation": {"at 52° from c": 1.77, "along b": 1.85, "at 26° from a": 2.07}, "birefringence_at_long_wavelengths": 0.247, "birefringence_at_589_nm": 0.299, "abbe_number": 18, "onset_of_direct_absorption_at_1_per_μm_eV": 3.47, "onset_above_band_gap_eV": 0.03, "onset_of_direct_absorption_at_10_per_μm_eV": 3.89, "direct_absorption_at_589_nm_per_μm": 0, "efficiency_of_an_ideal_solar_cell_0.5_μm_thick_by_direct_absorption_percent": 1.4}, "ground_state": {"method": "r²SCAN", "program": "dft", "energy_above_hull_meV_per_atom": 70, "magnetic_order": "none"}, "notes_on_the_results": {"notes": ["Every transition is moved up by 0.67 eV, which makes the least direct gap 3.43 eV, as in HSE06. That is also its band gap.", "The transition across r²SCAN's least direct gap, at Γ, is allowed: its Kane energy 2|p|²/m is 1.08 eV, as a mean over polarisations.", "Some polarisation reaches 1 per μm at 3.44 eV, and at 3.81 eV all of them do, a spread of 0.38 eV. The first polarisation lies at 21° from c and the last along b, 90° apart.", "Up to 10 eV, the mean ε₂, smoothed, has peaks of 1.7 at 4.0 eV and 6.5 at 6.7 eV."]}, "run_times": {"this_property": ["HSE06 single point with band energies (24 atoms, 30 k-points, bands at 4 k-points): 42 s on 16 vCPUs (AMD EPYC).", "r²SCAN single point with independent-particle optics, 2 runs (24 atoms, 36 k-points): 30 s (1 k-point for the optics, 42 empty bands) and 9.8 min (88 empty bands) on 4 vCPUs (AMD EPYC).", "Together these used 53 vCPU-minutes."]}}